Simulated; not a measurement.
{"formula": "Zn2GeSe4", "space_group": "I-42m", "property": "second-order optical susceptibility", "method": {"name": "r²SCAN perturbation theory to third order, for the electrons at low frequency with the ions held", "program": "The DFT code, with our own scripts for the figures over directions", "known_error": "In our tests on 17 crystals with gaps over 1.5 eV in r²SCAN, a main entry was typically 15% from the one measured with infrared light and at worst 3 times it, in NaNO₂, and small entries were far rougher."}, "notes": ["The response has local fields but no excitons, and keeps r²SCAN's own gap, which is about 2.0 eV on its k-mesh, though a mesh can miss the band edges.", "d is half of χ⁽²⁾, in Voigt's notation with x, y and z along a, b and c. Symmetry, and Kleinman's at low frequency, gives the entries that aren't listed, and all change sign in the inverted crystal.", "A powder's d is Kurtz and Perry's root mean square over orientations, which ignores phase matching. The largest d is a size, without its sign.", "Miller's ratio is the powder's d over the cube of the mean linear susceptibility.", "The remaining notes are on the crystal's structure and ground state.", "The gap in r²SCAN is typically 20 to 30% too narrow, by our tests."], "structure": {"cell": {"a": 5.699, "c": 10.571}, "sites": [["Zn", "4d", 0, 0.5, 0.25], ["Ge", "2a", 0, 0, 0], ["Se", "8i", 0.2484, 0.2484, 0.3833]], "relaxed_in": "r²SCAN", "starting_structure": "a calculated one from the Materials Project"}, "values": {"powder_d_pm_per_V": 35.8, "largest_d_with_pump_and_harmonic_polarised_alike_pm_per_V": 48.9, "light_polarised_for_that_d": "at θ = 55° from z and φ = 45° from x", "d_pm_per_V": {"d14": -42.3}, "refractive_indices_for_light_polarised": {"across c": 2.566, "along c": 2.633}, "miller_ratio_pm_per_V": 0.193}, "ground_state": {"method": "r²SCAN", "program": "dft", "energy_above_hull_meV_per_atom": 10, "magnetic_order": "none"}, "run_times": {"this_property": ["r²SCAN DFPT Raman tensors and χ⁽²⁾ with their ground state (7 atoms, 4×4×4 k-mesh, 9×9×9 k-mesh for the density and further k-points of its own for the field's response): 4.3 min on 16 vCPUs (Intel Xeon)."]}}